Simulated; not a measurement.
{"material": "Al0.67Sc0.33N with B on 16.7% of the cation sites, as a (0001) film at -3% biaxial strain", "series": ["Wurtzites with 8 B on cation sites, in a cell of 48 formula units, as a film at -3% strain: the host changes", "Al0.67Sc0.33N with n B on cation sites, in a cell of 48 formula units, as a film at -3% strain: the number n changes", "Al0.67Sc0.33N with 8 B on cation sites, in a cell of 48 formula units, as a film: the strain changes", "Al0.67Sc0.33N with 8 X on cation sites, in a cell of 48 formula units, as a film at -3% strain: the element X changes"], "method": "Plane-wave PAW DFT in our DFT code, with static nuclei, in a neutral periodic cell of 48 formula units, Al24Sc16B8N48. Structures were searched with the learned potential PET-MAD, which also proposed the steps, and relaxed on r²SCAN+rVV10's forces at the k-point (¼, ¼, ¼). Values in r²SCAN, PBEsol and LDA are each relaxed again in that functional, on its own lattice, and HSE06's are single points on the r²SCAN+rVV10 structures. Energies, gaps and charges are taken on four k-points that include Γ, after a search for lower electronic states, which also tries spin in the main method, and in the others if the gap is narrow. A gap is between the last filled and the first empty level there, a defect's included. The smooth cutoff is centred at 570 eV, or 510 eV in HSE06. The film is a bulk cell with no surfaces, whose plane is held at this strain from the same composition's stress-free wurtzite phase (positive is tensile). Its height is free. The cations are in one fixed quasi-random arrangement. Coordinations are Hoppe's effective ones, with their weighted bond lengths. The dopants' and vacancies' sites aren't searched again in the reversed state, so it can differ in energy. Uniform reversal is a climbing elastic band on which the columns of atoms along c are held in step. The atoms are otherwise free. A barrier is its top over the starting state. That top wasn't tested for a second unstable direction, so a lower way may lie beside it. The polarisation is half the charge that a reversal moves along c, by Berry phases. Those phases, and the images' and the reversed state's energies, are at (¼, ¼, ¼). The steepest slope is the field along c at which the band's own path would run downhill throughout. Nothing is relaxed in a field, so it only estimates the intrinsic coercive field. Real films switch by nuclei and moving walls, at lower fields. The free path holds no atoms, and its barrier depends on the cell's size. It was searched with PET-MAD, on which its way between the saddles rests. The other methods have only the saddle that is highest in the main one.", "known_errors": ["The checks against measurements give mean differences, for r²SCAN+rVV10 unless another method is named. Our marks were set beforehand. A value's is in brackets, and changes between compositions or stresses have to be within 50% of their size, with 80% going the right way.", "The polarisation, against the remanent one of AlScN, AlBN, AlYN, AlGdN, GaScN and ZnMgO films: 7% off on 15 values (mark 10%); the changes are 37% off; 6 of 6 go the right way. This met our marks.", "The steepest slope of a uniform reversal's energy against its polarisation, in stress-free cells, against alloy films' coercive fields: 4.0 times as large on 9 values (mark 50%). This missed our marks. In clamped AlScN it's 6 times. Films switch by nuclei and moving walls.", "That slope's relative changes, against those of coercive fields: the changes are 39% off; 12 of 14 go the right way. This met our marks.", "Barriers have no measured values. Other dopants weren't checked, nor the effects of vacancies.", "VASP's r²SCAN+rVV10 differs by 1% on 6 barriers (of 228 meV per formula unit on average).", "In undoped crystals, on 24 barriers (of 409 meV per formula unit on average), the differences from the RPA are 3% for r²SCAN+rVV10, 4% for r²SCAN, 8% for PBEsol, 4% for LDA and 2% for HSE06.", "The free path is searched twice, the second time harder, and the lower sound one is kept. ", "Our DFT code warns that the Berry phases' mesh is coarse, but 2×2×4 k-points changed 7 polarisations by 0.2% at most.", "Another quasi-random arrangement of the dopants changed 12 uniform barriers by 4% on average, and 19 meV per formula unit at most."], "doubts": ["Some of these results are doubtful; see the notes after them."], "starting_state": {"r²SCAN+rVV10": {"a_A": 3.122, "c_A": 5.002, "c_over_a": 1.602, "mean_u": 0.3963, "least_and_most_buckling_of_a_column_A": [-0.14, 0.81], "volume_per_cation_site_A3": 21.1, "by_element": {"Al": {"coordination": 4.0, "bond_A": 1.879, "bader_charge_e": 2.5}, "Sc": {"coordination": 4.0, "bond_A": 2.064, "bader_charge_e": 1.87}, "B": {"coordination": 3.3, "bond_A": 1.544, "bader_charge_e": 2.23}, "N": {"coordination": 2.9, "bond_A": 1.777, "bader_charge_e": -2.24}}, "mean_stress_in_the_plane_GPa": -9.3}, "gap_eV": {"r²SCAN+rVV10": 2.61, "HSE06": 3.45}}, "uniform_reversal": {"by the layered hexagonal structure": {"motion": "Each buckled layer flattens, and buckles the other way.", "barrier_meV_per_formula_unit": {"r²SCAN+rVV10": 291.3, "r²SCAN": 290.9, "PBEsol": 270.5, "LDA": 275.7, "HSE06": 290.3}, "polarisation_uC_per_cm2": {"r²SCAN+rVV10": 119.0, "r²SCAN": 119.2, "PBEsol": 117.8, "LDA": 119.1}, "steepest_slope_as_a_field_there_and_back_MV_per_cm": {"r²SCAN+rVV10": [33.1, 30.5], "r²SCAN": [35.2, 30.3], "PBEsol": [29.9, 28.5], "LDA": [30.9, 29.3]}, "reversed_state's_energy_meV_per_formula_unit": {"r²SCAN+rVV10": 15.4, "r²SCAN": 15.3, "PBEsol": 15.4, "LDA": 15.8}, "r²SCAN+rVV10": {"anions'_mean_travel_against_the_cations_A": 1.072, "effective_charge_of_an_anion_over_that_travel_e": -2.93, "images": {"charge_switched_uC_per_cm2": [0.0, 1.8, 7.9, 25.4, 52.9, 87.5, 127.1, 153.1, 182.3, 210.7, 229.5, 236.3, 238.1], "energy_meV_per_formula_unit": [0.0, 5.6, 33.2, 104.6, 203.1, 270.0, 291.0, 275.0, 211.0, 109.2, 42.1, 20.0, 15.4], "largest_force_left_eV_per_A": 0.08}}, "top": {"r²SCAN+rVV10": {"a_A": 3.122, "c_A": 4.965, "c_over_a": 1.59, "mean_u": 0.5118, "least_and_most_buckling_of_a_column_A": [-0.45, 0.33], "volume_per_cation_site_A3": 20.95, "by_element": {"Al": {"coordination": 3.4, "bond_A": 1.836, "bader_charge_e": 2.49}, "Sc": {"coordination": 3.9, "bond_A": 2.037, "bader_charge_e": 1.86}, "B": {"coordination": 2.9, "bond_A": 1.504, "bader_charge_e": 2.25}, "N": {"coordination": 2.5, "bond_A": 1.727, "bader_charge_e": -2.24}}, "mean_stress_in_the_plane_GPa": -16.5}, "gap_eV": {"r²SCAN+rVV10": 2.57, "HSE06": 3.37}}}}, "lowest_free_path_found": {"search": "PET-MAD relaxed 10 paths, towards 1 reversed state. The one that was kept, by its r²SCAN+rVV10 top, began as the route by the layered hexagonal structure, taken by single columns. It has 7 high summits in PET-MAD, of which r²SCAN+rVV10 refined 1.", "barrier_meV_per_formula_unit": {"r²SCAN+rVV10": 22.6, "r²SCAN": 18.0, "PBEsol": 23.2, "LDA": 26.7, "HSE06": 16.8}, "PET-MAD": {"deepest_well_on_the_way_under_both_polar_states_meV_per_formula_unit": 35}, "r²SCAN+rVV10": {"barrier_eV_per_cell": 1.08, "barrier_over_the_lowest_uniform_one": 0.08, "columns_at_the_top": {"under a fifth of the way": 6, "on their way": 1, "over four fifths of the way": 17}}, "top": {"r²SCAN+rVV10": {"a_A": 3.122, "c_A": 5.128, "c_over_a": 1.643, "mean_u": 0.5639, "least_and_most_buckling_of_a_column_A": [-0.86, 0.54], "volume_per_cation_site_A3": 21.64, "by_element": {"Al": {"coordination": 3.9, "bond_A": 1.877, "bader_charge_e": 2.49}, "Sc": {"coordination": 4.0, "bond_A": 2.069, "bader_charge_e": 1.88}, "B": {"coordination": 3.1, "bond_A": 1.512, "bader_charge_e": 2.26}, "N": {"coordination": 2.9, "bond_A": 1.773, "bader_charge_e": -2.25}}, "mean_stress_in_the_plane_GPa": -8.5}, "gap_eV": {"r²SCAN+rVV10": 2.5, "HSE06": 3.35}}}, "changes": {"from": "Al0.67Sc0.33N with B on 16.7% of the cation sites, as a (0001) film at 0% biaxial strain", "the barrier to uniform reversal by the layered hexagonal structure, in meV per formula unit": {"r²SCAN+rVV10": 61.3, "r²SCAN": 55.5, "PBEsol": 69.6, "LDA": 75.4, "HSE06": 57.1, "methods_agree_on_the_sign": "yes"}, "the barrier on the lowest free path found, in meV per formula unit": {"r²SCAN+rVV10": -42.7, "r²SCAN": -41.9, "PBEsol": -30.1, "LDA": -31.6, "HSE06": -45.9, "methods_agree_on_the_sign": "yes"}, "the polarisation that reverses by the layered hexagonal structure, in μC/cm²": {"r²SCAN+rVV10": 16.9, "r²SCAN": 16.2, "PBEsol": 18.8, "LDA": 20.1, "methods_agree_on_the_sign": "yes"}}, "r²SCAN+rVV10_structure_at_the_top_by_the_layered_hexagonal_structure": {"cell_A": [[9.365, 0.0, 0.0], [0.0, 10.813, 0.0], [0.0, 0.0, 9.929]], "fractional_positions": {"Al": "0.0028 0.0288 0.9408; 0.1638 0.2531 0.9919; 0.0049 0.1588 0.2439; 0.9828 0.0048 0.5029; 0.9869 0.2006 0.7011; 0.1651 0.9267 0.2100; 0.9876 0.5045 0.4842; 0.9740 0.6677 0.6921; 0.1605 0.9229 0.7171; 0.3364 0.1644 0.2151; 0.5105 0.4030 0.2485; 0.5099 0.2398 0.4952; 0.3361 0.4946 0.9726; 0.5124 0.7171 0.9281; 0.5053 0.9172 0.2157; 0.5198 0.7504 0.5049; 0.5266 0.9145 0.7206; 0.8276 0.2613 0.0177; 0.6709 0.1506 0.2112; 0.8289 0.2465 0.4312; 0.6857 0.1798 0.7487; 0.8532 0.9126 0.1811; 0.6884 0.5134 0.4889; 0.8396 0.9150 0.7580", "Sc": "0.1593 0.4162 0.2276; 0.9982 0.4574 0.9197; 0.1524 0.7500 0.9669; 0.1389 0.7512 0.4515; 0.3461 0.9916 0.9469; 0.5040 0.2612 0.9677; 0.3413 0.0038 0.4873; 0.3129 0.1868 0.7292; 0.5227 0.4368 0.7200; 0.3274 0.6591 0.2189; 0.3324 0.4830 0.4796; 0.3184 0.6640 0.7135; 0.6735 0.9902 0.9688; 0.8432 0.4418 0.2286; 0.8374 0.7246 0.9710; 0.6743 0.6808 0.2425", "B": "0.1563 0.2544 0.4736; 0.1487 0.4119 0.6848; 0.0075 0.6844 0.2042; 0.6796 0.9851 0.4826; 0.8441 0.4314 0.6994; 0.6621 0.4970 0.0004; 0.8182 0.7622 0.4728; 0.6957 0.6608 0.7340", "N": "0.0001 0.9988 0.2389; 0.1673 0.2309 0.2112; 0.0128 0.1794 0.4813; 0.1408 0.3886 0.4807; 0.9925 0.0237 0.7145; 0.1345 0.2951 0.7590; 0.9891 0.1894 0.9721; 0.1808 0.4157 0.0223; 0.0224 0.5593 0.2578; 0.1434 0.7615 0.2013; 0.9442 0.6839 0.5108; 0.1521 0.9263 0.4958; 0.9962 0.4891 0.6819; 0.1352 0.7565 0.7245; 0.0066 0.6257 0.9710; 0.1555 0.9344 0.9422; 0.3395 0.9989 0.2283; 0.5064 0.2377 0.2352; 0.3056 0.1960 0.4969; 0.5321 0.4084 0.5031; 0.3434 0.9905 0.7157; 0.5135 0.2517 0.7373; 0.3229 0.1716 0.9567; 0.5187 0.4406 0.9712; 0.3477 0.4804 0.2643; 0.4889 0.7608 0.2325; 0.3396 0.6780 0.4864; 0.5438 0.9210 0.5144; 0.2915 0.4773 0.6984; 0.5441 0.7123 0.7135; 0.3365 0.6569 0.9525; 0.5124 0.8793 0.9327; 0.6770 0.9836 0.2021; 0.8359 0.2407 0.2373; 0.6755 0.1303 0.4711; 0.8338 0.4135 0.4408; 0.6835 0.0133 0.7580; 0.8263 0.2986 0.7276; 0.6770 0.1693 0.9975; 0.7980 0.4247 0.0059; 0.6527 0.5033 0.2349; 0.8718 0.7479 0.1985; 0.6900 0.6863 0.4490; 0.8146 0.9068 0.4827; 0.7245 0.5264 0.6872; 0.8126 0.7451 0.7592; 0.6612 0.6273 0.9746; 0.8658 0.9162 0.9668"}}, "notes_on_the_results": {"doubts": ["In PET-MAD the free path passes through a structure 35 meV per formula unit below both polar states. The barrier that is given counts from the start, and the climb out of that structure is larger."]}, "run_times": ["one route's r²SCAN+rVV10 relaxations and elastic bands in our DFT code, with starts and steps from PET-MAD (96 atoms): 1,199 s on 8 vCPUs (Intel Xeon).", "a search for paths with PET-MAD, and its r²SCAN+rVV10 saddles in our DFT code, 2 runs (96 atoms): 4,827 to 8,588 s each on 8 vCPUs (Intel Xeon).", "r²SCAN+rVV10 single points in our DFT code, with a search for lower electronic states and Bader charges (96 atoms): 836 s on 8 vCPUs (Intel Xeon).", "the phases, bands and saddle relaxed again in r²SCAN, in our DFT code, with steps from PET-MAD (96 atoms): 471 s on 8 vCPUs (AMD EPYC).", "r²SCAN single points in our DFT code, with a search for lower electronic states (96 atoms): 186 s on 8 vCPUs (AMD EPYC).", "the phases, bands and saddle relaxed again in PBEsol, in our DFT code, with steps from PET-MAD (96 atoms): 540 s on 8 vCPUs (Intel Xeon).", "PBEsol single points in our DFT code, with a search for lower electronic states (96 atoms): 41 s on 8 vCPUs (AMD EPYC).", "the phases, bands and saddle relaxed again in LDA, in our DFT code, with steps from PET-MAD (96 atoms): 621 s on 8 vCPUs (Intel Xeon).", "LDA single points in our DFT code, with a search for lower electronic states (96 atoms): 61 s on 8 vCPUs (Intel Xeon).", "HSE06 single points in our DFT code, with a search for lower electronic states (96 atoms): 867 s on 16 vCPUs (Intel Xeon).", "r²SCAN+rVV10 single points in our DFT code, with a search for lower electronic states and Berry phases (96 atoms): 1,056 s on 8 vCPUs (Intel Xeon).", "r²SCAN single points in our DFT code, with a search for lower electronic states and Berry phases (96 atoms): 499 s on 8 vCPUs (Intel Xeon).", "PBEsol single points in our DFT code, with a search for lower electronic states and Berry phases (96 atoms): 94 s on 8 vCPUs (AMD EPYC).", "LDA single points in our DFT code, with a search for lower electronic states and Berry phases (96 atoms): 148 s on 8 vCPUs (Intel Xeon)."]}